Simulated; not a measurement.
{"formula": "Ta2Ru3In", "space_group": "P4/mmm", "property": "electric field gradients and quadrupole couplings", "method": {"name": "r²SCAN", "program": "dft", "known_error": "In our tests on 74 crystals, none a known magnet or with a U, 83 quadrupole couplings lay typically 10% from the measured ones, but small ones can be far off, and in four salts with nearly degenerate d orbitals Fe's Mössbauer splittings were mostly 1.6 to 3 times too large."}, "notes": ["The gradients are for atoms at rest. Vzz is the tensor's principal value of largest size. A coupling is the size of eQVzz/h, for the isotope's tabulated quadrupole moment Q (Stone, IAEA, INDC(NDS)-0833, 2021). A site's number counts its element's sites in the structure's order.", "Spin–orbit coupling is left out, which can move the gradients at and beside Ta and In. In our tests it moved some heavy elements' by next to nothing, and Bi's in Bi₂Se₃ by over half.", "The gradients are those of the magnetic state, whose order, uneven filling of the orbitals or slight distortion can give a site a gradient or an asymmetry that the structure's symmetry forbids. Where it makes a site's atoms differ, the largest is given. An NQR line leaves out the hyperfine field of that order, which would split it.", "The remaining notes are on the crystal's structure and ground state.", "The magnetic orders were compared without spin–orbit coupling, which is strong on Ru, and can change which is lowest."], "caution": "Some of these results are doubtful; see the notes after them.", "structure": {"cell": {"a": 3.179, "c": 9.483}, "sites": [["Ta", "2g", 0, 0, 0.1655], ["Ru", "1c", 0.5, 0.5, 0], ["Ru", "2h", 0.5, 0.5, 0.3189], ["In", "1b", 0, 0, 0.5]], "relaxed_in": "r²SCAN", "starting_structure": "a calculated one from the Alexandria database"}, "values": {"sites": {"Ta": {"Vzz_1e21_V_per_m2": 6.78, "asymmetry": 0.0, "isotope": "181Ta", "quadrupole_coupling_size_MHz": 520, "highest_NQR_line_MHz": 111}, "Ru1": {"Vzz_1e21_V_per_m2": -3.63, "asymmetry": 0.0, "isotope": "101Ru", "quadrupole_coupling_size_MHz": 40.4, "highest_NQR_line_MHz": 12.1}, "Ru2": {"Vzz_1e21_V_per_m2": -2.07, "asymmetry": 0.0, "isotope": "101Ru", "quadrupole_coupling_size_MHz": 23.0, "highest_NQR_line_MHz": 6.91}, "In": {"Vzz_1e21_V_per_m2": -3.84, "asymmetry": 0.0, "Vzz_axis": "along c", "isotope": "115In", "quadrupole_coupling_size_MHz": 71.6, "highest_NQR_line_MHz": 11.9}}}, "ground_state": {"method": "r²SCAN", "program": "dft", "energy_above_hull_meV_per_atom": 33, "magnetic_order": "ferromagnetic", "kind_of_order_is_decided_in_this_method": false}, "notes_on_the_results": {"notes": ["By Löwdin's projections, In's p orbital along the axis of Vzz holds 0.83 electrons, and the two across it 0.73 each on average. These counts move charge from anions to cations, so they compare only between sites with like neighbours, and to about 0.03 electron. In our tests an imbalance of under 0.2 electron followed the gradient poorly.", "At Ta, Ru1 and Ru2, a coarser mesh of k-points may change the gradient by up to a quarter, or by 0.04 × 10²¹ V/m² where it is small.", "The remaining notes are on the crystal's structure and ground state.", "The magnetic order is undecided, since the lowest states are too close to rank with confidence. DFT often gives a metal weak moments that the real one lacks, so this one's may not be real."]}, "run_times": {"this_property": ["r²SCAN single point with electric field gradients, 2 runs (6 atoms, spin-polarised): 22 s (1,960 k-points) and 35 s (3,888 k-points) on 16 vCPUs (AMD EPYC).", "r²SCAN single point (6 atoms, 968 k-points, spin-polarised): 47 s on 4 vCPUs (AMD EPYC).", "Together these used 18 vCPU-minutes."]}}